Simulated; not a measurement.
{"formula": "YbMgH4", "space_group": "Cmc2_1", "property": "Bader charges", "method": {"name": "r²SCAN, with Bader's analysis of the density", "program": "our DFT code", "known_error": "In our tests on over 100 crystals, our DFT code's and VASP's mean charges of an element differed by 0.01 e in the median, and by about 0.3 e at most, in perchlorates, where our DFT code's match a calculation with all the electrons."}, "notes": ["Sites are numbered by element in the order of the structure's list, and are given only where an element's atoms differ by 0.05 e or more.", "A Bader charge is not an oxidation state: in a salt it's usually smaller, and in an alloy it also counts how the atoms share the space.", "Our own script averages the atoms' charges, and gives any maximum of the density on a bond between two like atoms of a non-metal or metalloid to those atoms.", "The values leave out spin–orbit coupling.", "The remaining notes are on the crystal's structure and ground state.", "r²SCAN binds trivalent Yb too weakly, by about 0.6 eV for each Yb atom beyond its usual error, and divalent YbCl₂ by 0.4, in our tests against measurement.", "r²SCAN puts ytterbium's filled 4f states too high, so the real gap may be much wider than r²SCAN's.", "With spin–orbit coupling a gap in r²SCAN is usually too narrow, so it needn't be nearer the real one than the gap without."], "values": {"mean_charges_e": {"Yb": 1.52, "Mg": 1.65, "H": -0.79}, "charges_of_unlike_sites_e": {"H1": -0.82, "H2": -0.76, "H3": -0.78, "H4": -0.81}, "mean_basin_volumes_Å3": {"Yb": 16.3, "Mg": 5.7, "H": 10.5}}, "structure": {"cell": {"a": 3.661, "b": 13.079, "c": 5.325}, "sites": [["Yb", "4a", 0, 0.1638, 0], ["Mg", "4a", 0, 0.4176, 0.0596], ["H", "4a", 0, 0.0787, 0.6259], ["H", "4a", 0, 0.2944, 0.2677], ["H", "4a", 0, 0.3265, 0.7772], ["H", "4a", 0, 0.4482, 0.4356]], "relaxed_in": "r²SCAN", "starting_structure": "a calculated one from the Alexandria database"}, "ground_state": {"method": "r²SCAN", "program": "our DFT code", "energy_above_hull_meV_per_atom": 38, "magnetic_order": "none"}, "notes_on_the_results": {"notes": ["The remaining notes are on the crystal's structure and ground state.", "Spin–orbit coupling takes the ground state's density of states at the Fermi level from 0.00 to 0.29 per eV per atom."]}, "run_times": {"this_property": ["Our DFT code, r²SCAN single point with Bader charges (12 atoms, 320 k-points): 49 s on 4 vCPUs (Intel Xeon)."]}}